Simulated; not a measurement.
{"formula": "HfMn2", "space_group": "P6_3/mmc", "property": "plasma frequency and Fermi velocity", "method": {"name": "r²SCAN", "program": "The DFT code and BoltzTraP2 26.3.1", "known_error": "In our tests on 28 metals, its plasma frequencies missed the measured ones by 13% in the median and were mostly too high, most of all in the magnets Fe and FeSn, at 1.7 and 2.6 times the measured."}, "notes": ["BoltzTraP2 interpolated the bands from 684 irreducible k-points. The sums over the Fermi surface are at 300 K, without spin–orbit coupling, averaged over magnetic domains. The plasma frequency is Drude's, unscreened. All electrons are taken to have one mean free path λ, which isn't calculated. Correlations that make electrons heavier are left out.", "These are the figures of the magnetic order that is given, and can change much with that order.", "The remaining notes are on the crystal's structure and ground state.", "A non-collinear magnetic order, of which none was calculated, may be lower.", "r²SCAN can give a metal moments that are too large, or that the real one lacks, and can choose the wrong order.", "r²SCAN's large moments on Mn made several metals' volumes over 5% too large in our tests."], "caution": "The crystal's structure or ground state is in some doubt; see the notes after the results.", "structure": {"cell": {"a": 5.154, "c": 8.262}, "sites": [["Hf", "4f", "1/3", "2/3", 0.0681], ["Mn", "2a", 0, 0, 0], ["Mn", "6h", 0.8289, 0.6578, 0.25]], "relaxed_in": "r²SCAN", "starting_structure": "a measured one from the Crystallography Open Database"}, "values": {"plasma_frequency_eV": 1.99, "rms_fermi_velocity_1e5_m_per_s": 2.25, "resistivity_times_mean_free_path_1e-16_ohm_m2": 29.7, "lowest_plasma_frequency_eV": 1.76, "highest_plasma_frequency_eV": 2.39, "resistivity_times_mean_free_path_along_best_axis_1e-16_ohm_m2": 21.4, "resistivity_times_mean_free_path_along_worst_axis_1e-16_ohm_m2": 36.9}, "ground_state": {"method": "r²SCAN", "program": "dft", "energy_above_hull_meV_per_atom": 0, "magnetic_order": "antiferromagnetic"}, "notes_on_the_results": {"notes": ["The plasma frequency is 1.76 eV in the ab plane and 2.39 along c, with a root mean square of 1.99.", "The resistivity times λ is 36.9 × 10⁻¹⁶ Ω m² in the ab plane and 21.4 along c, with a harmonic mean of 29.7.", "The remaining notes are on the crystal's structure and ground state.", "Its volume ends 7% larger than in the measured structure from which it began, which is beyond the usual error.", "In its magnetic order, a distortion strains the crystal by up to 1.3% and shifts atoms by up to 0.06 Å, which is averaged out in the structure that is given."]}, "run_times": {"this_property": ["r²SCAN single point with band energies, 12 runs (24 atoms, 224 k-points, spin-polarised): from 50 s (bands at 48 k-points) to 2.3 min (bands at 228 k-points) on 16 vCPUs, summing to 20 min.", "BoltzTraP2, band interpolation and Boltzmann transport, 4 runs (24 atoms): from 4 s (26 bands, 48 irreducible k-points) to 12 s (28 bands, 684 irreducible k-points) on 4 vCPUs (AMD EPYC), summing to 27 s.", "Together these used 5.3 vCPU-hours."]}}